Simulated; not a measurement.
{"formula": "Ag2HgSnTe2S2", "space_group": "Fmm2", "property": "Mössbauer parameters", "of": {"nucleus": "119Sn"}, "method": {"name": "r²SCAN+rVV10", "program": "dft", "known_error": "In our tests its isomer shifts missed 27 measured ones by 0.12 mm/s on average, and its splittings were typically a quarter off, and too large for tin(II)."}, "notes": ["The parameters are for atoms at rest. Velocities are for the γ ray of 23.87 keV. The splitting has the sign of eQVzz, for the excited level's tabulated quadrupole moment Q of −132 mb (Stone, IAEA, INDC(NDS)-0833, 2021).", "The isomer shift is against CaSnO₃ or SnO₂, from the density at the nucleus by a straight line that is fitted to the measured shifts of 27 sites. How well it ranks similar crystals hasn't been tested.", "Spin–orbit coupling is left out, which can move the gradients at and beside Hg, Sn and Te. In our tests it moved some heavy elements' by next to nothing, and Bi's in Bi₂Se₃ by over half.", "The remaining notes are on the crystal's structure and ground state.", "r²SCAN+rVV10 puts Cu's and Ag's filled d levels too high, so such a compound's gap is typically 0.6 to 1.1 eV too narrow, and can close."], "structure": {"cell": {"a": 8.416, "b": 8.862, "c": 12.253}, "sites": [["Ag", "8b", 0.25, 0.25, 0], ["Hg", "4a", 0, 0, 0.2178], ["Sn", "4a", 0, 0, 0.7135], ["Te", "8c", 0, 0.2448, 0.8508], ["S", "8d", 0.2366, 0, 0.5963]], "relaxed_in": "r²SCAN+rVV10", "starting_structure": "a calculated one from the Open Quantum Materials Database"}, "values": {"sites": {"Sn": {"isomer_shift_mm_per_s": 1.72, "quadrupole_splitting_mm_per_s": 0.07, "Vzz_1e21_V_per_m2": -0.79, "asymmetry": 0.32, "Vzz_axis": "along b"}}}, "ground_state": {"method": "r²SCAN+rVV10", "program": "dft", "energy_above_hull_meV_per_atom": 80, "magnetic_order": "none"}, "notes_on_the_results": {"notes": ["By Löwdin's projections, Sn's valence shell holds 1.30 s and 2.09 p electrons, of which the p orbital along the axis of Vzz holds 0.75 electrons, and the two across it 0.67 each on average. These counts move charge from anions to cations, so they compare only between sites with like neighbours, and to about 0.03 electron. In our tests an imbalance of under 0.2 electron followed the gradient poorly. In a few test crystals an s electron was worth about +3.6 mm/s of shift, and a p electron −0.4."]}, "run_times": {"this_property": ["r²SCAN+rVV10 single point with electric field gradients, 2 runs (8 atoms): 20 s (864 k-points) and 25 s (2,025 k-points) on 16 vCPUs (AMD EPYC).", "r²SCAN+rVV10 single point (8 atoms, 400 k-points): 15 s on 16 vCPUs (AMD EPYC).", "Together these used 16 vCPU-minutes."]}}